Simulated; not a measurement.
{"formula": "CuSnSbO6", "space_group": "P4_2nm", "property": "orbital make-up of the electronic states", "method": {"name": "r²SCAN, with Löwdin's projections of the states", "program": "our DFT code", "known_error": "In our tests on 61 crystals, our DFT code and VASP agreed within 0.05 eV on a centre and 1 point on a share nine times in ten, but another choice of orbitals often changes a share by 10 to 60% of itself, and typically moves a centre by 0.1 eV, or by 0.3 for an early metal's d and 0.7 for a metal's p."}, "notes": ["Our DFT code projects the states on free atoms' orbitals, made orthogonal by Löwdin's method, and our own script averages over energy, so counts and shares are approximate.", "A shell's centre is the mean energy of the middle 80% of its filled states, over all its element's atoms, and its marks are the means around their 10% and 90% points. Its count includes its share of the bonds, so a formally empty shell has one too.", "What a shell has below the lowest energy that is counted, as in the 2s bands of N, O and F, is left out, so its count can be short.", "Energies are from the valence-band top, and states are counted down to −12 eV, or −17 for Sn 5s and Sb 5s. A shell may have gaps between its marks, so its centre is a mean and needn't be a level. Weight in a distant band can pull a mark far out, and the centre too.", "The shares of the highest filled and the lowest empty state are means over any states that are degenerate with them. Those within 0.3 eV can differ, since a flatter band nearby can outweigh that state.", "The rest of the states lies in shells that aren't named, such as most elements' outer s, or in no orbital, as between the atoms. Most metals' empty p shells aren't projected on, so their neighbours' counts and shares take in part of that weight.", "These states are calculated without spin–orbit coupling, which would split Sb 5p and Sn 5p.", "The remaining notes are on the crystal's structure and ground state.", "r²SCAN can choose the wrong magnetic order, or give one to a crystal that really has none."], "caution": "The crystal's structure or ground state is in some doubt; see the notes after the results.", "values": {"filled_shells": {"Cu 3d": {"electrons_per_atom": 8.9, "centre_eV": -3.65, "lower_mark_eV": -5.7, "upper_mark_eV": -1.6}, "Sn 5s": {"electrons_per_atom": 0.6, "centre_eV": -6.78, "lower_mark_eV": -8.7, "upper_mark_eV": -4.0}, "Sn 5p": {"electrons_per_atom": 0.9, "centre_eV": -4.23, "lower_mark_eV": -6.4, "upper_mark_eV": -2.1}, "Sb 5s": {"electrons_per_atom": 0.7, "centre_eV": -8.34, "lower_mark_eV": -9.0, "upper_mark_eV": -5.5}, "Sb 5p": {"electrons_per_atom": 1.0, "centre_eV": -4.81, "lower_mark_eV": -6.5, "upper_mark_eV": -2.5}, "O 2p": {"electrons_per_atom": 5.0, "centre_eV": -2.74, "lower_mark_eV": -6.2, "upper_mark_eV": -0.7}}, "shares_within_0.3_eV_of_the_valence_band_top_percent": {"O 2p": 96, "Cu 3d": 2, "the rest": 1}, "shares_within_0.3_eV_of_the_conduction_band_bottom_percent": {"Cu 3d": 48, "O 2p": 45, "Sb 5p": 1, "Sn 5p": 1, "the rest": 6}, "shares_of_the_highest_filled_state_percent": {"O 2p": 100}, "shares_of_the_lowest_empty_state_percent": {"Cu 3d": 50, "O 2p": 41, "Sb 5s": 1, "Sn 5s": 1, "Sb 5p": 1, "Sn 5p": 1, "the rest": 7}}, "structure": {"cell": {"a": 4.647, "c": 9.301}, "sites": [["Cu", "2a", 0, 0, 0], ["Sn", "2a", 0, 0, 0.3324], ["Sb", "2a", 0, 0, 0.6663], ["O", "4c", 0.1881, 0.1881, 0.8325], ["O", "4c", 0.1974, 0.1974, 0.5044], ["O", "4c", 0.1969, 0.1969, 0.1628]], "relaxed_in": "r²SCAN", "starting_structure": "a calculated one from the Alexandria database"}, "ground_state": {"method": "r²SCAN", "program": "our DFT code", "energy_above_hull_meV_per_atom": 28, "magnetic_order": "antiferromagnetic"}, "notes_on_the_results": {"notes": ["The remaining notes are on the crystal's structure and ground state.", "Without a U, the gap in r²SCAN of a compound with moments on an open d shell can be several times too narrow."]}, "run_times": {"this_property": ["Our DFT code, r²SCAN single point with density of states (36 atoms, 112 k-points, 432-point k-mesh for the density of states, spin-polarised): 4.3 min on 16 vCPUs (AMD EPYC)."]}}